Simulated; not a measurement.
{"material": "amorphous Si₅₁Al₄₉ oxynitride with 12% N", "family": "silicate glasses and oxynitrides", "design": {"base": "Si", "second": "Al", "second_percent": 49, "third": null, "third_percent": 0, "fourth": null, "fourth_percent": 0, "nitrogen": 12}, "nominal_atomic_percent": {"Al": 18.45, "N": 7.48, "O": 54.86, "Si": 19.2}, "method": "One cell of this glass, which learned potentials quenched from the melt and DFT then relaxed. One cell's values scatter about the glass's. Springs kept the hot anions from pairing. So fast a quench leaves more disorder than a real glass has, and the composition may really crystallise or unmix. VASP then calculated the cells in r²SCAN+rVV10 at one k-point, without spin. A learned potential proposes how the ions follow a strain or a field, and directions in which it slides are pinned. That can leave one cell's modulus a fifth too high. The moduli are Voigt's averages, an upper bound. Neighbours are counted within 1.32 times the cation's usual distance to its three nearest anions, and their means are over the cations. The mean bond length averages each kind of bond's median. The formation energy is from the elements' crystals and molecules, with no correction. The electrons' responses are plain r²SCAN's. The spectrum is of independent electrons on a finer mesh, with the empty bands raised by HSE06's shift. Tauc's line is fitted where α is 30,000 to 200,000 per cm, and no gap is given where it ends well below the cells' lowest transitions. The index is at 633 nm, from ε∞ in a finite field, with that spectrum's dispersion.", "check_against_measurements": {"summary": "Against measurements on dense films and bulk glasses of oxides and oxynitrides, this method's mean error, and its root-mean-square error in a change, were: density 1% low and 5% (45 cases); Young's modulus 18% low and 21% (29 cases); index 1% high and 3% (34 cases); dielectric constant κ 3% low and 37% (76 cases); Tauc gap 13% low and 23% (31 cases, and 1 with no value). Over amorphous materials of all sorts, they were 1% high and 2% for 50 bond lengths, and 1% high and 13% for 53 coordination numbers. No formation energy or thermal conductivity was compared.", "properties": {"density": {"bar": "met", "least_change_taken_as_resolved": "12%"}, "Young's modulus": {"bar": "missed, with an error in a change of 21% (23% among films), against a bar of 11% and 64% for predicting no change", "least_change_taken_as_resolved": "26%"}, "refractive index": {"bar": "missed, with an error in a change of 4.1% among films, against a bar of 3.5% and 19% for predicting no change", "least_change_taken_as_resolved": "7%"}, "dielectric constant κ": {"bar": "missed, with an error in a change of 37% (45% among films), against a bar of 15% and 90% for predicting no change", "least_change_taken_as_resolved": "45%"}, "Tauc gap": {"bar": "missed, with an error in a change of 23%, against a bar of 9% and 39% for predicting no change", "least_change_taken_as_resolved": "26%"}, "mean bond length": {"bar": "missed, with an error in a change of 2.7% among films, against a bar of 2% and 22% for predicting no change", "least_change_taken_as_resolved": "4%"}, "mean coordination number": {"bar": "missed, with an error in a change of 13% (15% among films), against a bar of 10% and 69% for predicting no change", "least_change_taken_as_resolved": "17%"}}}, "atoms_in_the_cell": {"Al": 19, "N": 7, "O": 56, "Si": 19}, "density_g_per_cm3": 2.721, "youngs_modulus_gpa": 111.754, "mean_coordination": 4.211, "mean_bond_length_angstrom": 1.736, "formation_energy_ev_per_atom": -2.784, "bulk_modulus_gpa": 76.158, "shear_modulus_gpa": 44.508, "failures": [], "structure_from_the_learned_potential": {"cubic_cell_side_angstrom": 10.77, "positions_angstrom": {"Al": [[8.966, 1.135, 8.874], [0.87, 7.153, 8.197], [2.548, 6.952, 0.429], [3.18, 9.878, 10.539], [3.231, 1.524, 1.899], [8.454, 9.946, 3.224], [8.927, 4.113, 10.31], [5.296, 10.419, 5.765], [2.533, 2.862, 4.767], [5.293, 2.234, 5.939], [1.767, 4.433, 6.898], [10.21, 3.922, 4.779], [9.983, 6.751, 10.759], [0.755, 1.192, 3.577], [4.097, 5.306, 4.79], [9.033, 3.341, 7.238], [8.61, 6.325, 7.842], [10.111, 7.153, 5.326], [3.145, 4.261, 1.507]], "N": [[1.017, 7.114, 10.091], [3.766, 0.62, 0.471], [9.08, 0.431, 4.47], [5.347, 5.186, 8.579], [4.453, 3.06, 4.629], [9.548, 8.54, 10.442], [5.874, 5.319, 5.666]], "O": [[9.205, 5.706, 9.56], [4.31, 4.981, 2.947], [7.627, 5.66, 3.389], [5.973, 3.027, 7.25], [3.52, 6.937, 4.858], [3.86, 8.291, 0.366], [4.209, 0.926, 6.552], [8.916, 2.911, 9.02], [1.484, 9.666, 0.212], [2.527, 1.529, 3.462], [2.349, 2.61, 6.555], [2.403, 2.77, 0.652], [8.474, 6.43, 5.701], [10.592, 0.544, 8.772], [10.152, 6.978, 7.291], [2.635, 1.598, 8.889], [2.62, 4.417, 8.46], [10.141, 9.847, 6.569], [6.728, 9.071, 0.367], [0.182, 1.681, 2.028], [9.47, 3.739, 2.883], [4.598, 9.629, 4.415], [10.163, 6.241, 1.646], [6.568, 1.041, 5.465], [4.563, 7.606, 8.679], [6.439, 7.687, 4.629], [2.468, 4.609, 5.227], [10.395, 3.656, 0.315], [8.878, 10.147, 1.6], [10.627, 4.119, 6.645], [7.194, 7.186, 8.335], [0.96, 7.896, 5.289], [6.785, 9.838, 3.266], [4.447, 3.1, 9.906], [1.936, 6.353, 7.056], [5.303, 7.882, 2.335], [1.968, 6.626, 2.08], [5.915, 6.718, 10.704], [8.104, 0.117, 9.914], [9.462, 8.665, 4.3], [0.814, 8.978, 8.5], [3.585, 9.962, 8.863], [0.796, 10.392, 4.239], [8.643, 3.054, 5.366], [3.063, 8.631, 6.76], [6.741, 3.331, 3.033], [1.228, 4.286, 2.292], [3.411, 5.348, 0.05], [0.664, 2.697, 4.515], [8.631, 1.452, 7.108], [10.73, 5.702, 4.162], [1.696, 0.156, 6.907], [5.583, 9.448, 7.123], [7.845, 4.393, 0.893], [7.865, 4.707, 7.482], [4.395, 2.867, 1.921]], "Si": [[6.206, 4.609, 7.197], [2.406, 7.475, 5.843], [5.859, 6.728, 9.065], [5.147, 3.52, 3.193], [8.222, 1.414, 5.509], [0.421, 10.352, 7.675], [4.243, 8.932, 7.834], [0.625, 5.87, 2.606], [10.725, 3.223, 1.78], [0.428, 8.813, 10.166], [2.771, 1.258, 7.335], [5.532, 8.051, 0.762], [3.945, 4.536, 9.334], [10.216, 9.987, 4.963], [3.353, 1.956, 10.282], [5.704, 8.74, 3.652], [8.291, 9.67, 0.183], [7.917, 4.343, 2.482], [7.082, 6.24, 4.855]]}}, "structure_relaxed_by_dft": {"cubic_cell_side_angstrom": 10.757, "positions_angstrom": {"Al": [[8.937, 1.129, 8.852], [0.874, 7.143, 8.193], [2.538, 6.948, 0.444], [3.178, 9.872, 10.526], [3.244, 1.517, 1.896], [8.434, 9.928, 3.218], [8.918, 4.108, 10.288], [5.297, 10.411, 5.756], [2.527, 2.861, 4.76], [5.287, 2.233, 5.94], [1.763, 4.428, 6.896], [10.202, 3.923, 4.781], [9.971, 6.742, 10.75], [0.757, 1.194, 3.562], [4.097, 5.29, 4.79], [9.027, 3.338, 7.231], [8.603, 6.32, 7.821], [10.096, 7.143, 5.323], [3.147, 4.247, 1.516]], "N": [[1.013, 7.108, 10.087], [3.786, 0.618, 0.469], [9.072, 0.426, 4.457], [5.34, 5.186, 8.573], [4.441, 3.065, 4.632], [9.533, 8.528, 10.428], [5.874, 5.303, 5.659]], "O": [[9.196, 5.7, 9.542], [4.307, 4.971, 2.941], [7.622, 5.657, 3.379], [5.944, 3.021, 7.264], [3.526, 6.924, 4.849], [3.846, 8.281, 0.371], [4.198, 0.918, 6.533], [8.905, 2.902, 9.009], [1.483, 9.671, 0.205], [2.531, 1.538, 3.457], [2.347, 2.615, 6.55], [2.412, 2.763, 0.662], [8.465, 6.416, 5.7], [10.562, 0.53, 8.77], [10.146, 6.971, 7.28], [2.63, 1.593, 8.88], [2.61, 4.42, 8.46], [10.13, 9.825, 6.552], [6.711, 9.053, 0.369], [0.19, 1.685, 2.011], [9.471, 3.737, 2.877], [4.575, 9.613, 4.415], [10.143, 6.235, 1.653], [6.557, 1.04, 5.456], [4.559, 7.605, 8.681], [6.433, 7.677, 4.628], [2.461, 4.608, 5.22], [10.4, 3.685, 0.303], [8.852, 10.143, 1.592], [10.62, 4.113, 6.642], [7.191, 7.182, 8.326], [0.958, 7.888, 5.273], [6.76, 9.834, 3.269], [4.446, 3.098, 9.894], [1.943, 6.349, 7.047], [5.295, 7.859, 2.339], [1.957, 6.654, 2.095], [5.904, 6.698, 10.703], [8.066, 0.105, 9.883], [9.443, 8.646, 4.281], [0.816, 8.962, 8.488], [3.576, 9.954, 8.847], [0.802, 10.375, 4.213], [8.637, 3.057, 5.354], [3.063, 8.624, 6.749], [6.745, 3.325, 3.05], [1.238, 4.298, 2.288], [3.404, 5.346, 0.064], [0.662, 2.692, 4.508], [8.621, 1.451, 7.091], [10.715, 5.692, 4.167], [1.682, 0.162, 6.895], [5.587, 9.439, 7.116], [7.837, 4.37, 0.888], [7.855, 4.699, 7.473], [4.411, 2.851, 1.921]], "Si": [[6.197, 4.602, 7.195], [2.407, 7.468, 5.827], [5.857, 6.723, 9.06], [5.147, 3.508, 3.195], [8.213, 1.413, 5.488], [0.414, 10.333, 7.666], [4.242, 8.924, 7.823], [0.624, 5.882, 2.616], [10.726, 3.233, 1.766], [0.424, 8.807, 10.159], [2.766, 1.256, 7.323], [5.514, 8.036, 0.765], [3.94, 4.539, 9.333], [10.212, 9.967, 4.946], [3.356, 1.948, 10.27], [5.686, 8.723, 3.655], [8.274, 9.654, 0.174], [7.916, 4.332, 2.481], [7.076, 6.226, 4.851]]}}, "run_times": ["melt and quench on the learned potential PET-MAD-S 1.6, 6 runs (98 to 101 atoms): 3,196 to 4,171 s each on 4 vCPUs (Intel Xeon).", "r²SCAN+rVV10 relaxation in VASP, 6 runs (98 to 101 atoms): 243 to 349 s each on 16 vCPUs (AMD EPYC, Intel Xeon).", "r²SCAN response to a field in VASP, 4 runs (98 to 101 atoms): 453 to 947 s each on 16 vCPUs (AMD EPYC, Intel Xeon).", "r²SCAN+rVV10 force constants in VASP, 4 runs (98 to 101 atoms): 341 to 518 s each on 16 vCPUs (AMD EPYC, Intel Xeon).", "r²SCAN+rVV10 elastic constants in VASP, 6 runs (98 to 101 atoms): 494 to 1,054 s each on 16 vCPUs (AMD EPYC, Intel Xeon).", "HSE06 levels in VASP, 4 runs (98 to 101 atoms): 88 to 129 s each on 16 vCPUs (AMD EPYC, Intel Xeon).", "r²SCAN optical spectrum in VASP, 4 runs (98 to 101 atoms): 319 to 586 s each on 16 vCPUs (AMD EPYC, Intel Xeon)."]}